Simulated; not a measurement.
{"formula": "La3PdSi3", "space_group": "C2/m", "property": "electric field gradients and quadrupole couplings", "method": {"name": "r²SCAN", "program": "our DFT code", "known_error": "In our tests on 74 crystals, none a known magnet or with a U, 83 quadrupole couplings lay typically 10% from the measured ones, but small ones can be far off, and in four salts with nearly degenerate d orbitals Fe's Mössbauer splittings were mostly 1.6 to 3 times too large."}, "notes": ["The gradients are for atoms at rest. Vzz is the tensor's principal value of largest size. A coupling is the size of eQVzz/h, for the isotope's tabulated quadrupole moment Q (Stone, IAEA, INDC(NDS)-0833, 2021). A site's number counts its element's sites in the structure's order.", "The gradient at Pd is what is left of large parts that cancel. In our repeats of gradients over 0.3 × 10²¹ V/m² that passed our other checks, our DFT code's and VASP's sizes differed by over a quarter at 3 of 36 sites of Pd and 12 of 55 of Pt.", "The gradients are those of the magnetic state, whose order, uneven filling of the orbitals or slight distortion can give a site a gradient or an asymmetry that the structure's symmetry forbids. Where it makes a site's atoms differ, the largest is given. An NQR line leaves out the hyperfine field of that order, which would split it.", "The remaining notes are on the crystal's structure and ground state.", "r²SCAN can give a metal moments that are too large, or that the real one lacks, and can choose the wrong order."], "caution": "Some of these results are doubtful; see the notes after them.", "structure": {"cell": {"a": 11.201, "b": 4.424, "c": 15.043, "beta": 113.14}, "sites": [["La", "4i", 0.088, 0, 0.3977], ["La", "4i", 0.1032, 0, 0.9247], ["La", "4i", 0.2669, 0, 0.2195], ["Pd", "4i", 0.214, 0, 0.6305], ["Si", "4i", 0.3919, 0, 0.4401], ["Si", "4i", 0.3973, 0, 0.9264], ["Si", "4i", 0.4367, 0, 0.7762]], "relaxed_in": "r²SCAN", "starting_structure": "a guess, made by putting other elements into a known structure and scaling its cell"}, "values": {"sites": {"La1": {"Vzz_1e21_V_per_m2": -5.47, "asymmetry": 0.07, "Vzz_axis": "at 22° to its shortest bond (to Si)", "isotope": "139La", "quadrupole_coupling_size_MHz": 27.2, "highest_NQR_line_MHz": 5.83}, "La2": {"Vzz_1e21_V_per_m2": 4.2, "asymmetry": 0.46, "Vzz_axis": "at 55° to its shortest bond (to Si)", "isotope": "139La", "quadrupole_coupling_size_MHz": 20.9, "highest_NQR_line_MHz": 4.39}, "La3": {"Vzz_1e21_V_per_m2": -8.95, "asymmetry": 0.1, "Vzz_axis": "towards a neighbouring Si", "isotope": "139La", "quadrupole_coupling_size_MHz": 44.6, "highest_NQR_line_MHz": 9.54}, "Pd": {"Vzz_1e21_V_per_m2": 17.5, "asymmetry": 0.18, "isotope": "105Pd", "quadrupole_coupling_size_MHz": 280, "highest_NQR_line_MHz": 83.4}, "Si1": {"Vzz_1e21_V_per_m2": 1.31, "asymmetry": 0.56}, "Si2": {"Vzz_1e21_V_per_m2": 2.66, "asymmetry": 0.97}, "Si3": {"Vzz_1e21_V_per_m2": 3.4, "asymmetry": 0.06}}}, "ground_state": {"method": "r²SCAN", "program": "our DFT code", "energy_above_hull_meV_per_atom": 9, "magnetic_order": "antiferromagnetic", "kind_of_order_is_decided_in_this_method": false}, "notes_on_the_results": {"notes": ["At Pd, Si1, Si2 and Si3, a coarser mesh of k-points may change the gradient by up to a quarter, or by 0.04 × 10²¹ V/m² where it is small.", "Where the asymmetry is near 1, Vzz's sign and axis say little.", "The remaining notes are on the crystal's structure and ground state.", "The crystal's relaxation moved far from the starting structure.", "The magnetic order is undecided, since the lowest states are too close to rank with confidence."]}, "run_times": {"this_property": ["Our DFT code, r²SCAN single point with electric field gradients, 2 runs (28 atoms, spin-polarised): 41 s (80 k-points) and 89 s (150 k-points) on 16 vCPUs (AMD EPYC)."]}}